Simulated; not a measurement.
{"formula": "IrPSe", "space_group": "Pbca", "property": "relaxed structure and formation energy", "method": {"name": "r²SCAN", "program": "our DFT code", "known_error": "On compounds other than oxides and halides in our tests, it missed measured formation enthalpies by 0.06 eV per atom and volumes by 1.6% on average. Its competing phases and elements may have used any of our builds. Put on one zero, their energies agreed within 0.13 meV per atom in nine of ten, but about one magnetic run in fifty ended in another state."}, "notes": ["A learned potential took the relaxation's first steps, and DFT finished it. No distortion of lower symmetry was looked for, except any that an order of spins or orbitals brings, so the crystal may be unstable against one.", "The values with spin–orbit coupling rest on a further run, with no atom moved. All the others leave it out. In our tests on six compounds, our DFT code and VASP differed by 0.01 eV per atom on average in the coupling's effect on the formation energy.", "The hull is built from a list of measured and predicted phases of these elements, in the same method. Most of those were relaxed by a learned potential and then loosely by DFT, which in a few left the potential's cell as it was.", "In our tests the cohesive energies of 22 transition metals missed by 0.4 eV per atom on average, and a compound carries its elements' errors in proportion.", "The formation energy is relative to fcc Ir, black P (measured enthalpies usually start from red P or else from white P, which lies higher) and trigonal Se.", "The gap in r²SCAN is typically 20 to 30% too narrow, by our tests."], "values": {"formation_energy_eV_per_atom": -0.745, "energy_above_hull_meV_per_atom": 14, "cohesive_energy_eV_per_atom": 5.09, "band_gap_eV": 1.74, "gap_is_direct": false, "least_direct_gap_eV": 1.77, "density_g_per_cm3": 9.9, "volume_Å3_per_atom": 16.89, "magnetic_order": "none", "formation_energy_with_spin_orbit_eV_per_atom": -0.733, "band_gap_with_spin_orbit_eV": 1.7, "least_direct_gap_with_spin_orbit_eV": 1.74, "dimensions_of_bonding": 3, "is_polar": false, "nearest_neighbours_Å": {"Ir–P": 2.32, "P–Se": 2.34}, "neighbours": {"Ir": "3 P (2 at 2.32 and 1 at 2.34 Å) and 3 Se (1 at 2.51, 1 at 2.56 and 1 at 2.57 Å) [IrP₃Se₃ octahedron, angles 80 to 99°]", "P": "3 Ir (2 at 2.32 and 1 at 2.34 Å) and 1 Se at 2.34 Å", "Se": "1 P at 2.34 Å and 3 Ir (1 at 2.51, 1 at 2.56 and 1 at 2.57 Å)"}, "shortest_distances_of_other_pairs_Å": {"Ir–Ir": 3.55}, "lowest_mixture_of_other_formulas": [{"formula": "IrP2", "space_group": "P2_1/c", "share_of_atoms": 0.5, "formation_energy_eV_per_atom": -0.829, "structure_is_from": "the Materials Project"}, {"formula": "IrSe2", "space_group": "Pnma", "share_of_atoms": 0.5, "formation_energy_eV_per_atom": -0.416, "structure_is_from": "the Materials Project"}], "energy_above_that_mixture_meV_per_atom": -123}, "measured": ["Measured on IrPSe (pyrite type, P213): density 10.3 g/cm³ (298 K, ordered, X-ray density).", "Measured on IrPSe (pyrite-type derivative): density 10.3 g/cm³ (298 K, ordered, X-ray density)."], "structure": {"cell": {"a": 5.83, "b": 5.908, "c": 11.771}, "sites": [["Ir", "8c", 0.0167, 0.1843, 0.1187], ["P", "8c", 0.1208, 0.6808, 0.5666], ["Se", "8c", 0.115, 0.0829, 0.3244]], "relaxed_in": "r²SCAN", "before_relaxation": {"source": "a guess, made by putting other elements into another crystal's structure, and relaxing or resizing it with learned potentials", "space_group": "Pbca", "cell": {"a": 5.832, "b": 5.922, "c": 11.77}, "sites": [["Ir", "8c", 0.0146, 0.1843, 0.1185], ["P", "8c", 0.121, 0.6815, 0.5671], ["Se", "8c", 0.1153, 0.0804, 0.3244]]}}, "notes_on_the_results": {"notes": ["Through its 3 Se, Ir shares corners with 6 Ir (Ir–Se–Ir 113 to 115°). That count leaves out P.", "The crystal lies 14 meV per atom above another structure of this formula, one from our own calculations in space group Pca2_1. That structure has a formation energy of −0.759 eV per atom and 16.6 Å³ per atom, and is listed with 12 atoms in its primitive cell. On its own mesh of k-points, that structure's gap is 1.6 eV in r²SCAN.", "The relaxed crystal is itself among the listed phases, one built by analogy with a form of CoPSe.", "No moments survive from a start with parallel spins.", "The band gap is indirect, from Γ to a point near k = (0.11, 0, 0). At their nearest, the two edges' k-points lie 0.12 Å⁻¹ apart. The least direct gap lies at Γ. Here k is in the reciprocal axes of the conventional cell."]}, "run_times": {"relaxation_and_ground_state": ["The learned potential PET-MAD, first guess at the structure, which DFT may not use (24 atoms): 11 s on 4 vCPUs (Intel Xeon).", "Our DFT code, r²SCAN single point, 2 runs (24 atoms): 12 s (18 k-points) and 38 s (24 k-points, spin-polarised) on 4 vCPUs (AMD EPYC).", "Our DFT code, r²SCAN single point (24 atoms, 100 k-points): 11 s on 16 vCPUs (AMD EPYC).", "Our DFT code, r²SCAN relaxation (24 atoms, 24 k-points, 6 steps): 15 s on 16 vCPUs (AMD EPYC).", "Our DFT code, r²SCAN single point with band energies, 3 runs (24 atoms, 24 k-points): from 14 s (bands at 33 k-points) to 20 s (bands at 57 k-points) on 16 vCPUs (AMD EPYC), summing to 50 s.", "Our DFT code, r²SCAN+SOC single point with band energies (24 atoms, 18 k-points, bands at 15 k-points): 26 s on 16 vCPUs (AMD EPYC).", "Together these used 31 vCPU-minutes."]}}